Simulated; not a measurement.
{"material": "amorphous Zr₃₆Hf₃₅Al₂₉ oxide", "nominal_atomic_percent": {"Al": 10.16, "Hf": 12.26, "O": 64.97, "Zr": 12.61}, "how_its_cells_were_made": "The learned potential PET-MAD-S 1.6 cooled 6 melts of about 98 atoms (starting temperature 4100 to 4500 K) at 91 to 98 K/ps, with its pressure corrected to DFT's, to 45% of their starting temperature, and then to 300 K in a few ps. VASP, in r²SCAN+rVV10 without spin, then relaxed each glass's atoms and volume at 0 K. Springs kept the hot anions from pairing. So fast a quench leaves more disorder than a real glass has, and the composition may really crystallise or unmix.", "cell": "Number 1 of 6. One cell's values scatter about the glass's.", "atoms_in_the_cell": {"Al": 10, "Hf": 12, "O": 65, "Zr": 13}, "structure": {"method": "A learned potential's quench, last relaxed in r²SCAN+rVV10 by our DFT code.", "cubic_cell_side_angstrom": 10.476, "positions_angstrom": {"Al": [[6.75, 4.93, 9.24], [6.1, 6.47, 6.52], [8.36, 8.74, 7.08], [0.76, 6.19, 0.97], [5.03, 3.3, 7.12], [8.06, 9.68, 2.95], [3.5, 0.51, 7.45], [0.26, 3.14, 10.2], [8.81, 7.11, 5.0], [6.59, 7.39, 2.81]], "Hf": [[10.06, 6.16, 8.52], [8.13, 4.4, 4.11], [2.15, 8.5, 9.5], [3.2, 4.58, 0.09], [3.91, 4.24, 4.4], [6.04, 4.66, 1.71], [9.78, 0.52, 8.58], [5.14, 9.12, 5.48], [5.43, 7.41, 9.97], [8.05, 2.08, 0.86], [8.5, 8.52, 0.15], [9.33, 1.13, 5.14]], "O": [[10.44, 8.12, 4.46], [4.54, 7.3, 6.1], [0.82, 4.98, 2.35], [10.24, 7.29, 10.33], [8.88, 0.29, 10.47], [7.8, 8.18, 3.96], [9.38, 8.78, 1.91], [1.39, 9.59, 0.62], [3.05, 9.7, 6.09], [5.15, 8.13, 3.62], [9.97, 2.65, 1.26], [1.96, 3.01, 0.64], [7.47, 5.81, 2.71], [0.43, 4.91, 10.09], [9.47, 9.96, 6.44], [0.89, 9.57, 8.17], [4.76, 4.91, 6.38], [6.05, 6.31, 8.25], [9.99, 2.93, 4.14], [6.26, 1.45, 10.45], [7.41, 0.37, 4.87], [1.5, 0.96, 2.42], [6.14, 9.42, 9.67], [6.82, 8.28, 6.44], [3.12, 10.33, 9.13], [1.9, 7.19, 5.77], [4.1, 4.11, 1.86], [1.04, 1.81, 9.17], [7.38, 6.89, 10.29], [6.93, 8.76, 1.65], [3.99, 0.99, 1.34], [9.17, 2.61, 9.35], [0.87, 0.12, 4.85], [2.53, 6.42, 0.48], [2.24, 4.56, 5.8], [9.43, 0.29, 3.3], [8.35, 5.11, 8.49], [6.52, 3.46, 8.05], [2.83, 4.37, 8.45], [5.83, 4.14, 3.82], [4.42, 1.98, 8.18], [5.12, 5.09, 10.14], [8.76, 9.06, 8.71], [7.93, 1.13, 7.72], [3.16, 5.98, 3.65], [6.98, 0.64, 2.31], [10.21, 1.99, 6.89], [1.43, 6.98, 8.21], [7.43, 5.85, 5.49], [2.67, 2.75, 3.84], [9.7, 5.65, 4.45], [1.25, 7.43, 2.33], [7.26, 3.93, 0.26], [4.9, 2.53, 5.52], [5.32, 6.64, 1.62], [4.8, 0.31, 4.16], [5.19, 10.34, 7.11], [10.43, 4.48, 7.38], [2.66, 9.26, 3.38], [7.53, 3.01, 2.65], [3.78, 7.53, 8.73], [2.5, 1.62, 6.4], [4.1, 8.68, 0.69], [9.42, 7.34, 6.74], [7.83, 2.86, 5.5]], "Zr": [[2.32, 0.92, 0.35], [0.61, 9.52, 2.74], [1.1, 6.33, 4.09], [8.59, 3.32, 7.52], [0.88, 2.97, 2.72], [2.79, 0.73, 4.36], [6.28, 1.81, 4.16], [0.96, 8.98, 6.18], [6.18, 0.85, 8.55], [5.54, 10.3, 1.03], [3.12, 6.23, 7.14], [1.55, 3.2, 7.21], [3.5, 7.65, 2.4]]}}, "density": {"method": "The volume that VASP's r²SCAN+rVV10 gave after the learned potential's quench.", "known_error": "It was 4% from the measured density (root mean square) in 45 oxide glasses and dense films.", "g_per_cm3": 6.7}, "thermal_conductivity": {"method": "Calculated by the harmonic theory of Allen and Feldman, in r²SCAN+rVV10 without spin, by our plane-wave PAW DFT code. That relaxed the cell's atoms again at its volume, to 0.003 eV/Å, and found its force constants by perturbation theory, at 500 eV and Γ. They were interpolated to 4×4×4 wavevectors, with the long-ranged forces of the Born charges. A mode's diffusivity sums its couplings to the others by the heat flux, and we gave that sum's delta function a Gaussian's standard deviation of 1.2 meV, which is four spacings of the lower half of the modes. The modes have Bose–Einstein statistics, and the structure is frozen at every temperature. Anharmonicity, the long free paths of sound waves, any electrons' heat and a film's interfaces are left out.", "known_error": "It usually reads low, and it failed its check on films. For about 55 bulk oxide glasses at room temperature, it gave a median 0.8 of the measured value, and 0.65 to 1.1 for eight in ten. About a quarter of those were measured as diffusivities, which we multiplied by our own heat capacities. For 19 oxide and nitride films the median was 0.8 too, but that range was 0.5 to 1.6, and it predicted the changes between one laboratory's films no better than assuming none. In–Zn and In–Ga–Zn oxides read 0.45 to 0.75, and no oxide of Hf or Zr could be checked. Other temperatures are nearly unchecked, and the cold values can be much lower still, as Si₃N₄'s was at 100 K.", "at_300_k_w_per_m_k": 0.987, "along_x_y_and_z_at_300_k_w_per_m_k": [1.04, 1.01, 0.916], "by_temperature_w_per_m_k": {"100 K": 0.426, "150 K": 0.631, "200 K": 0.789, "250 K": 0.904, "300 K": 0.987, "400 K": 1.09, "500 K": 1.15, "600 K": 1.18}}, "dielectric_response": {"method": "Perturbation theory in r²SCAN+rVV10 by our DFT code, on a shifted 2×2×2 mesh, with the ions' part from the harmonic modes at Γ. One soft mode can dominate that part in a cell.", "known_error": "These weren't themselves checked against measurements. In 356 oxide cells both constants were a median 2% above those of a method in VASP, whose static constant erred by about 25% against measured oxides. That one was 1.6 to 1.8 times too high for five of nine films with much La or Zr, and only 0.4 to 0.6 of the four highest measured constants, those of Nb₂O₅, SrTa₂O₆, LaLuO₃ and a bismuth borate.", "electronic_dielectric_constant": 4.31, "static_dielectric_constant": 19.9, "mean_born_charges_e": {"Al": 3.03, "Hf": 5.05, "O": -2.4, "Zr": 5.01}}, "run_times": ["r²SCAN+rVV10 relaxation, perturbation theory with a field and Allen–Feldman sums in our DFT code (100 atoms): 504 s on 16 vCPUs (AMD EPYC)."]}